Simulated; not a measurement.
{"formula": "SrY2O4", "space_group": "Pnma", "property": "core-level binding energy in X-ray photoemission", "of": {"line": "Y 3d5/2"}, "method": {"name": "HSE06 without the valence electrons' spin–orbit coupling, with a core electron taken out of one atom in a supercell of 84 atoms, and the valence electrons relaxed (ΔSCF)", "program": "dft", "known_error": "In our tests without moments, this calculation in HSE06 put 15 measured lines of elements past Ti too low by 0.4 to 2.8 eV, so only differences between one element's crystals should be set against measurements."}, "notes": ["The hole leaves the supercell charged. The DFT code adds 0.49 eV for its periodic images, with the electrons' permittivity of 3.8 to 3.9 that it gives in r²SCAN.", "Counted from the valence band's top, an energy tells as much of that top as of the atom's charge, and a spectrum that is counted from the Fermi level would lie higher.", "The sites of Y are numbered as the structure lists them, and a value without a site is the mean over its atoms.", "The energies are the calculation's own, with no measured line to set their scale. In the supercell, the DFT code's search for a lower state of the electrons was off. Satellites, vibrations and surfaces are left out.", "The remaining notes are on the crystal's structure and ground state.", "The gap in r²SCAN is typically 20 to 30% too narrow, by our tests."], "values": {"binding_energy_from_the_valence_band_top_eV": 152.9, "binding_energy_from_the_valence_band_top_by_site_eV": {"Y1": 153.05, "Y2": 152.75}, "counted_from": "the valence band's top"}, "structure": {"cell": {"a": 10.073, "b": 3.409, "c": 11.921}, "sites": [["Sr", "4c", 0.2472, 0.25, 0.1496], ["Y", "4c", 0.0769, 0.25, 0.3879], ["Y", "4c", 0.0771, 0.25, 0.8895], ["O", "4c", 0.075, 0.25, 0.5774], ["O", "4c", 0.2886, 0.25, 0.825], ["O", "4c", 0.3743, 0.25, 0.5199], ["O", "4c", 0.4855, 0.25, 0.2839]], "relaxed_in": "r²SCAN", "starting_structure": "a measured one from the Crystallography Open Database"}, "ground_state": {"method": "r²SCAN", "program": "dft", "energy_above_hull_meV_per_atom": 0, "magnetic_order": "none"}, "notes_on_the_results": {"notes": ["The same calculation in plain r²SCAN gives a mean of 154.91 eV. Part of that difference is the core's own, and alike in all of the element's crystals."]}, "run_times": {"this_property": ["HSE06 single point (28 atoms, 12 k-points): 51 s on 16 vCPUs (AMD EPYC).", "r²SCAN DFPT permittivity and Born charges with their ground state (28 atoms, 24 k-points, 24-point k-mesh for the field's response in a reduced basis): 5.2 min on 16 vCPUs (AMD EPYC).", "pydefect, image-charge correction: 2 s on 4 vCPUs (AMD EPYC).", "HSE06 ΔSCF core-level binding energy from a ground state and a spin-polarised core-hole run, 2 runs (84 atoms, 4 k-points): 14 to 16 min each on 32 vCPUs (AMD EPYC).", "r²SCAN single point (28 atoms, 12 k-points): 16 s on 4 vCPUs (Intel Xeon).", "r²SCAN ΔSCF core-level binding energy from a ground state and a spin-polarised core-hole run, 2 runs (84 atoms, 4 k-points): 40 s to 2.1 min each on 16 vCPUs.", "Together these used 18 vCPU-hours."]}}